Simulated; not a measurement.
{"formula": "Ba3MgO", "space_group": "Pm-3m", "property": "magnetic moments under pressure", "method": {"name": "r²SCAN+rVV10, from cells of slightly less and more volume with the shape and atoms relaxed, at 0 K", "program": "dft", "known_error": "In our tests of r²SCAN on three strongly magnetic metals, the net moment's fall with pressure was within 12% of the measured one in two of them, but three times too small in YFe₂, and in 29 crystals whose d ln m/d ln V was 1 or more, another meta-GGA found no magnetic order in half, and typically differed by a factor of two in the rest."}, "caution": "The crystal's structure or ground state is in some doubt; see the notes after the results.", "structure": {"cell": {"a": 5.569}, "sites": [["Ba", "3c", 0, 0.5, 0.5], ["Mg", "1a", 0, 0, 0], ["O", "1b", 0.5, 0.5, 0.5]], "relaxed_in": "r²SCAN+rVV10", "starting_structure": "a calculated one from the Alexandria database"}, "values": {"log_moment_slope_with_log_volume": 0.58, "hydrostatic_bulk_modulus_GPa": 29.1}, "ground_state": {"method": "r²SCAN+rVV10", "program": "dft", "energy_above_hull_meV_per_atom": 51, "magnetic_order": "antiferromagnetic"}, "notes_on_the_results": {"notes": ["With 2% less and more volume (steps of 0.02 in ln V), and the shape and atoms relaxed, in the same magnetic order, the pressure changes by +0.61 and −0.56 GPa, which is a bulk modulus of 29.1 GPa.", "The integral of the spin density's size, which is 0.22 μB per atom, changes by −1.23% when squeezed and by +1.07% when stretched, so d ln m/d ln V is 0.58.", "The remaining notes are on the crystal's structure and ground state.", "Only some starts reach its moments, and DFT often gives such a metal moments that the real one lacks, so this one's may not be real.", "In its magnetic order, a distortion strains the crystal by up to 1.4%, which is averaged out in the structure that is given."]}, "run_times": {"this_property": ["r²SCAN+rVV10 relaxation in a fixed cell, 5 runs (10 atoms, 294 k-points, spin-polarised, 1 step): 13 to 19 s each on 16 vCPUs (AMD EPYC), summing to 77 s."]}}